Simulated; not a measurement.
{"material": "amorphous SiO₂/largely crystalline HfO₂ with an oxide layer of 75% Na and 25% Tb", "family": "dipole layers between amorphous silica and largely crystalline hafnia", "design": {"dopant": "Na", "codopant": "Tb", "share": 25}, "added_cations_1e14_per_cm2": {"Na": 5.44, "Tb": 1.81}, "method": "Learned potentials made this structure. NEP89 quenched the two films, and PET-MAD relaxed them, and then, with every mass set to 25 u, melted the middle of the stack at 5000 K, held it at 3200 K for 4.5 ps, cooled it to 1400 K in 9 ps and then to 100 K, and relaxed it. r²SCAN in our DFT code at 500 eV (PAW, Γ point, dipole correction) then relaxed it for up to 12 steps, towards 0.12 eV/Å. Atoms tagged 0 stayed where the potentials put them, and those tagged 2 moved as one body. The undoped stacks' and crystalline oxides' values were calculated beforehand in our DFT code, with the same PAW files. A threshold shift is the vacuum step of a blank, which is the same stack with a layer of HfO₂, less this stack's. The learned potential is poor for open 4f shells, so it melted Y in place of Tb, and only the DFT relaxation tells the two apart. There Tb is trivalent, with its 4f electrons held in the core, so their levels are left out of the gap.", "check_against_measurements": "This method missed its check: for six elements, differences between mean shifts were 0.32 V off, where 0.25 was allowed and predicting no change gives 0.44. That supports a large change's direction, and not its size. The other quantities are unchecked. No measured shift was compared for Na. No measured shift was compared for Tb.", "limits": "There is no silicon channel, gate metal or fixed charge, and the layer was put at the interface by hand. The potentials have no explicit long-range electrostatics. PET-MAD's energies favour large dipoles more than r²SCAN's do, so it probably exaggerates differences between layers. The slab's free faces can set its gap. The melt's height is fixed by an assumed volume for each oxide, which the added thickness mostly repeats.", "note": "This is one small glass. Its step scatters from glass to glass by 0.6 to 1.2 V, depending on the layer, so only the mean of many is a prediction. A state's shares are as our DFT code divides it among the atoms, and another division would give other shares.", "caution": "Some of these results are doubtful; see the notes after them.", "zero_of_the_shifts": "The blank only adds HfO₂ to HfO₂, which should shift nothing, yet its vacuum step lies 0.26 ± 0.05 V from that of the stack with no layer, for an unknown cause. So the zero of these shifts is unsure by about that much, and those from the blank were mostly more negative than the measured ones.", "threshold_shift_of_all_cells_V": {"mean": -1.317, "standard_error": 0.083, "cells": 126, "mean_from_the_stack_with_no_layer": -1.059}, "r2SCAN": {"vacuum_step_hafnia_less_silica_eV": -0.725, "slab_gap_eV": 2.439, "highest_filled_state_shares": {"O": 0.94, "Si": 0.03, "Hf": 0.0, "Na": 0.03, "Tb": 0.0}, "lowest_empty_state_shares": {"O": 0.5, "Si": 0.47, "Hf": 0.0, "Na": 0.03, "Tb": 0.0}, "threshold_shift_V": -0.565, "largest_force_left_eV_per_angstrom": 0.102, "dopants": {"Na": {"effective_coordination_number": 4.05, "oxygen_bond_angstrom": 2.363, "share_of_its_oxygens_on_Si": 0.67, "share_of_its_oxygens_on_Hf": 0.46}, "Tb": {"effective_coordination_number": 5.64, "oxygen_bond_angstrom": 2.304, "share_of_its_oxygens_on_Si": 0.42, "share_of_its_oxygens_on_Hf": 0.75}}, "Si_O_Si_bridges": 42, "oxygens_on_one_Si": 12, "O_O_bonds": 0}, "structure_from_the_learned_potentials": {"cell_angstrom": [10.5, 10.5, 28.0], "elements": "O O O Si O Si Si Si Si O O O Si O O Si O O Si O Si O O Si O Si O Si O Si O O O O O Si O O Si O Si O O O O O O Si O O O O O O O Si O Si Si Si Si O Si O O O O O Si O O O O Hf O Hf Hf O O O O O O O O O Hf Hf O O O Hf O Hf O O O O Hf O Hf O O O Hf O Hf Hf O O O O Hf Hf Hf O Hf Hf O Hf O O O Hf Hf Hf O O O Hf O Hf O O O O O O O O Hf O O O Na Tb O O Na O Na Na O O O Tb Na Na", "tags": "10100111100101111100001100001000111111010101001000010001111010110101010022122122122221112121112222212211211121221221111211112212122111212111122211111111111111", "positions_angstrom": [[9.926, 6.31, 11.204], [8.64, 5.703, 7.303], [2.104, 9.725, 8.898], [5.654, 4.928, 6.493], [6.681, 10.021, 8.603], [5.327, 0.353, 8.362], [9.633, 4.835, 10.646], [0.162, 3.409, 12.85], [1.757, 4.823, 9.229], [6.353, 4.644, 7.94], [8.553, 8.902, 7.185], [7.52, 2.165, 13.895], [1.719, 0.686, 8.284], [10.242, 2.469, 14.11], [8.792, 3.949, 15.463], [7.356, 1.018, 12.654], [4.796, 0.797, 9.796], [9.353, 3.998, 12.068], [2.967, 1.622, 5.715], [2.766, 3.223, 5.404], [8.082, 9.222, 8.682], [2.188, 3.916, 7.773], [9.013, 8.944, 9.856], [2.151, 2.334, 10.788], [8.873, 7.211, 5.156], [7.969, 4.474, 8.15], [9.904, 9.843, 5.144], [2.728, 4.519, 6.358], [8.877, 1.241, 15.936], [0.227, 0.651, 5.685], [0.451, 7.987, 6.526], [4.494, 1.259, 5.222], [4.453, 7.14, 12.346], [8.457, 1.112, 11.578], [8.283, 4.624, 9.718], [3.37, 8.753, 8.555], [1.365, 1.46, 9.636], [6.806, 7.424, 13.642], [8.563, 2.838, 5.762], [2.816, 3.603, 10.137], [8.208, 5.837, 5.732], [5.804, 1.357, 12.217], [2.876, 1.287, 7.309], [3.228, 1.491, 11.653], [8.455, 3.114, 7.376], [5.592, 3.574, 5.628], [0.941, 4.655, 13.574], [9.53, 8.482, 5.972], [0.432, 0.506, 7.301], [6.58, 5.996, 5.685], [1.726, 0.815, 5.023], [9.425, 8.347, 13.311], [4.114, 5.325, 6.619], [0.811, 6.047, 8.312], [7.326, 1.817, 5.347], [7.927, 8.661, 13.874], [1.005, 2.454, 11.92], [4.585, 0.687, 11.414], [3.626, 8.302, 11.497], [1.43, 6.865, 7.06], [8.797, 2.405, 14.876], [1.761, 5.754, 5.909], [5.156, 7.157, 13.843], [0.345, 4.144, 9.854], [8.563, 4.352, 5.076], [2.416, 5.985, 10.136], [5.712, 1.647, 7.46], [4.418, 9.671, 7.713], [5.797, 2.002, 5.89], [7.248, 10.048, 13.413], [2.737, 7.598, 7.69], [9.898, 2.016, 5.381], [8.148, 3.014, 21.164], [9.622, 10.013, 22.548], [6.522, 10.425, 17.196], [9.624, 3.013, 22.548], [1.785, 8.263, 21.445], [6.204, 8.215, 19.115], [0.418, 4.761, 22.916], [2.898, 6.513, 21.161], [10.285, 5.095, 17.597], [5.619, 6.515, 20.967], [8.477, 1.264, 22.977], [3.226, 4.763, 22.975], [8.146, 6.516, 21.164], [1.65, 4.767, 19.338], [5.525, 2.954, 18.854], [0.459, 4.59, 15.699], [0.417, 8.264, 22.919], [4.365, 4.475, 18.417], [5.618, 10.013, 20.967], [5.36, 10.076, 18.729], [3.834, 3.242, 16.111], [1.582, 6.503, 18.273], [0.371, 3.012, 20.96], [5.666, 1.262, 22.924], [2.9, 3.013, 21.16], [8.477, 8.265, 22.977], [4.372, 3.012, 22.551], [4.011, 9.322, 17.516], [7.035, 1.264, 21.452], [3.224, 1.264, 22.974], [4.902, 5.722, 14.553], [3.52, 0.679, 15.374], [7.036, 4.764, 21.451], [3.581, 6.725, 17.918], [3.087, 9.327, 15.754], [0.729, 9.878, 18.675], [0.369, 10.012, 20.961], [6.79, 4.785, 19.35], [0.369, 6.514, 20.962], [8.478, 4.766, 22.976], [10.202, 8.226, 15.62], [7.033, 8.264, 21.454], [1.787, 4.761, 21.445], [1.161, 2.93, 16.848], [4.122, 5.155, 16.387], [2.794, 1.676, 16.952], [1.772, 8.251, 19.375], [4.369, 10.012, 22.551], [6.135, 5.987, 17.05], [6.711, 2.864, 17.254], [2.052, 8.275, 11.776], [5.358, 6.357, 18.878], [1.786, 1.263, 21.444], [9.622, 6.514, 22.548], [1.585, 10.386, 16.913], [5.666, 4.762, 22.921], [1.476, 8.479, 14.742], [4.369, 6.512, 22.551], [5.621, 3.012, 20.966], [8.075, 1.079, 17.751], [8.242, 8.688, 15.48], [1.425, 1.361, 19.137], [3.224, 8.263, 22.973], [10.113, 6.366, 15.043], [0.417, 1.264, 22.916], [6.736, 1.224, 19.393], [0.286, 7.938, 17.465], [9.07, 2.817, 18.462], [0.452, 3.196, 18.787], [2.897, 10.013, 21.161], [8.146, 10.014, 21.164], [5.665, 8.263, 22.926], [5.594, 1.691, 15.288], [8.017, 4.629, 17.493], [4.361, 9.687, 11.956], [2.089, 5.622, 16.289], [6.338, 8.279, 16.495], [9.361, 10.237, 18.383], [10.255, 0.092, 11.154], [0.626, 7.697, 9.824], [4.064, 8.21, 9.908], [4.204, 1.458, 18.427], [4.573, 8.308, 14.814], [0.681, 6.966, 12.865], [7.926, 5.295, 13.62], [4.403, 5.219, 10.559]]}, "structure_after_r2SCAN": {"cell_angstrom": [10.5, 10.5, 28.0], "elements": "O O O Si O Si Si Si Si O O O Si O O Si O O Si O Si O O Si O Si O Si O Si O O O O O Si O O Si O Si O O O O O O Si O O O O O O O Si O Si Si Si Si O Si O O O O O Si O O O O Hf O Hf Hf O O O O O O O O O Hf Hf O O O Hf O Hf O O O O Hf O Hf O O O Hf O Hf Hf O O O O Hf Hf Hf O Hf Hf O Hf O O O Hf Hf Hf O O O Hf O Hf O O O O O O O O Hf O O O Na Tb O O Na O Na Na O O O Tb Na Na", "tags": "10100111100101111100001100001000111111010101001000010001111010110101010022122122122221112121112222212211211121221221111211112212122111212111122211111111111111", "positions_angstrom": [[9.848, 6.31, 11.2], [8.64, 5.703, 7.303], [2.117, 9.737, 8.894], [5.654, 4.928, 6.493], [6.681, 10.021, 8.603], [5.322, 0.342, 8.345], [9.586, 4.832, 10.641], [0.069, 3.402, 12.858], [1.729, 4.827, 9.248], [6.353, 4.644, 7.94], [8.553, 8.902, 7.185], [7.377, 2.162, 13.834], [1.719, 0.686, 8.284], [10.097, 2.496, 14.13], [8.571, 3.97, 15.422], [7.242, 1.033, 12.59], [4.721, 0.768, 9.759], [9.283, 3.992, 12.05], [2.967, 1.622, 5.715], [2.766, 3.223, 5.404], [8.082, 9.222, 8.682], [2.188, 3.916, 7.773], [9.034, 8.974, 9.847], [2.057, 2.326, 10.788], [8.873, 7.211, 5.156], [7.969, 4.474, 8.15], [9.904, 9.843, 5.144], [2.728, 4.519, 6.358], [8.659, 1.288, 15.93], [0.227, 0.651, 5.685], [0.451, 7.987, 6.526], [4.494, 1.259, 5.222], [4.296, 7.134, 12.34], [8.359, 1.136, 11.532], [8.245, 4.631, 9.718], [3.37, 8.758, 8.541], [1.302, 1.46, 9.619], [6.616, 7.431, 13.638], [8.563, 2.838, 5.762], [2.745, 3.592, 10.157], [8.208, 5.837, 5.732], [5.699, 1.391, 12.146], [2.876, 1.287, 7.309], [3.132, 1.462, 11.626], [8.455, 3.114, 7.376], [5.592, 3.574, 5.628], [0.833, 4.655, 13.58], [9.53, 8.482, 5.972], [0.432, 0.506, 7.301], [6.58, 5.996, 5.685], [1.726, 0.815, 5.023], [9.24, 8.316, 13.281], [4.114, 5.325, 6.619], [0.811, 6.047, 8.312], [7.326, 1.817, 5.347], [7.744, 8.674, 13.826], [0.923, 2.441, 11.937], [4.495, 0.675, 11.373], [3.528, 8.317, 11.47], [1.43, 6.865, 7.06], [8.616, 2.429, 14.842], [1.761, 5.754, 5.909], [4.97, 7.165, 13.848], [0.296, 4.146, 9.84], [8.563, 4.352, 5.076], [2.312, 5.982, 10.228], [5.712, 1.647, 7.46], [4.428, 9.65, 7.687], [5.797, 2.002, 5.89], [7.099, 10.052, 13.317], [2.737, 7.598, 7.69], [9.898, 2.016, 5.381], [7.798, 3.009, 21.151], [9.271, 10.008, 22.536], [6.269, 10.426, 17.176], [9.273, 3.008, 22.536], [1.434, 8.258, 21.432], [5.94, 8.22, 19.124], [0.067, 4.756, 22.903], [2.547, 6.508, 21.148], [10.018, 5.107, 17.56], [5.268, 6.51, 20.954], [8.126, 1.26, 22.964], [2.875, 4.758, 22.962], [7.796, 6.512, 21.152], [1.337, 4.758, 19.326], [5.248, 2.96, 18.833], [0.23, 4.58, 15.693], [0.066, 8.259, 22.906], [4.084, 4.467, 18.37], [5.267, 10.009, 20.955], [5.096, 10.078, 18.7], [3.556, 3.262, 16.057], [1.282, 6.5, 18.268], [0.02, 3.008, 20.948], [5.315, 1.258, 22.911], [2.549, 3.009, 21.147], [8.126, 8.261, 22.964], [4.021, 3.007, 22.538], [3.775, 9.294, 17.485], [6.684, 1.26, 21.44], [2.874, 1.259, 22.961], [4.648, 5.742, 14.543], [3.295, 0.687, 15.346], [6.686, 4.76, 21.438], [3.288, 6.724, 17.943], [2.865, 9.342, 15.725], [0.447, 9.886, 18.648], [0.018, 10.007, 20.949], [6.479, 4.776, 19.332], [0.018, 6.509, 20.949], [8.127, 4.761, 22.963], [9.992, 8.223, 15.556], [6.682, 8.26, 21.441], [1.436, 4.757, 21.432], [0.898, 2.926, 16.848], [3.847, 5.167, 16.377], [2.538, 1.685, 16.907], [1.444, 8.247, 19.364], [4.018, 10.008, 22.539], [5.85, 6.02, 17.037], [6.427, 2.874, 17.215], [1.951, 8.336, 11.749], [5.071, 6.376, 18.861], [1.435, 1.259, 21.432], [9.272, 6.509, 22.535], [1.358, 10.385, 16.894], [5.316, 4.758, 22.908], [1.281, 8.471, 14.698], [4.019, 6.507, 22.538], [5.27, 3.008, 20.954], [7.8, 1.097, 17.718], [8.038, 8.724, 15.434], [1.117, 1.353, 19.139], [2.874, 8.258, 22.96], [9.904, 6.36, 14.99], [0.066, 1.26, 22.903], [6.448, 1.231, 19.368], [0.029, 7.941, 17.405], [8.775, 2.843, 18.445], [0.16, 3.182, 18.779], [2.546, 10.009, 21.148], [7.795, 10.01, 21.152], [5.314, 8.258, 22.913], [5.332, 1.807, 15.205], [7.733, 4.652, 17.459], [4.292, 9.683, 11.937], [1.83, 5.637, 16.282], [6.129, 8.299, 16.467], [9.087, 10.254, 18.342], [10.16, 0.086, 11.166], [0.612, 7.691, 9.818], [4.018, 8.203, 9.905], [3.924, 1.458, 18.386], [4.37, 8.333, 14.786], [0.614, 6.972, 12.854], [8.046, 5.505, 13.588], [4.168, 5.146, 10.968]]}, "notes_on_the_results": {"known_limit": "Where our DFT code holds a lanthanide's 4f shell in the core, it uses pslibrary's PAW files with an added f projector. That projector was set by agreement with VASP, so a repeat in VASP isn't wholly independent. "}, "run_times": ["melt and quench of 2 cells with the learned potential PET-MAD, 64 runs (158 atoms): 2,491 to 6,196 s each on 4 vCPUs (AMD EPYC, Intel Xeon).", "r²SCAN relaxation in our DFT code, 127 runs (158 atoms): 100 to 1,220 s each on 16 vCPUs (AMD EPYC, Intel Xeon).", "HSE06 single point in our DFT code, 4 runs (158 atoms): 748 to 918 s each on 16 vCPUs (Intel Xeon)."]}